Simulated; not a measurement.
{"formula": "Ba4MnSb4", "space_group": "P4_2/nmc", "property": "electric field gradients and quadrupole couplings", "method": {"name": "r²SCAN+rVV10", "program": "dft", "known_error": "In our tests on 74 crystals, none a known magnet or with a U, 83 quadrupole couplings lay typically 10% from the measured ones, but small ones can be far off, and in four salts with nearly degenerate d orbitals Fe's Mössbauer splittings were mostly 1.6 to 3 times too large."}, "notes": ["The gradients are for atoms at rest. Vzz is the tensor's principal value of largest size. A coupling is the size of eQVzz/h, for the isotope's tabulated quadrupole moment Q (Stone, IAEA, INDC(NDS)-0833, 2021).", "Spin–orbit coupling is left out, which can move the gradients at and beside Sb. In our tests it moved some heavy elements' by next to nothing, and Bi's in Bi₂Se₃ by over half.", "The gradients are those of the magnetic state, whose order, uneven filling of the orbitals or slight distortion can give a site a gradient or an asymmetry that the structure's symmetry forbids. Where it makes a site's atoms differ, the largest is given. An NQR line leaves out the hyperfine field of that order, which would split it.", "The remaining notes are on the crystal's structure and ground state.", "r²SCAN+rVV10 can give a metal moments that are too large, or that the real one lacks, and can choose the wrong order."], "caution": "Some of these results are doubtful; see the notes after them.", "values": {"sites": {"Ba": {"Vzz_1e21_V_per_m2": 3.68, "asymmetry": 0.07, "isotope": "137Ba", "quadrupole_coupling_size_MHz": 21.0, "highest_NQR_line_MHz": 10.5}, "Mn": {"Vzz_1e21_V_per_m2": 1.56, "asymmetry": 0.0, "isotope": "55Mn", "quadrupole_coupling_size_MHz": 12.5, "highest_NQR_line_MHz": 3.74}, "Sb": {"Vzz_1e21_V_per_m2": -7.03, "asymmetry": 0.79, "Vzz_axis": "at 69° to its shortest bond (to Mn)", "isotope": "121Sb", "quadrupole_coupling_size_MHz": 92.2, "highest_NQR_line_MHz": 25.3}}}, "structure": {"origin_choice": 2, "cell": {"a": 9.968, "c": 7.176}, "sites": [["Ba", "8g", 0.25, 0.018, 0.5624], ["Mn", "2a", 0.75, 0.25, 0.75], ["Sb", "8g", 0.25, 0.5222, 0.0548]], "relaxed_in": "r²SCAN+rVV10", "starting_structure": "a calculated one from the Alexandria database"}, "ground_state": {"method": "r²SCAN+rVV10", "program": "dft", "energy_above_hull_meV_per_atom": 101, "magnetic_order": "ferromagnetic"}, "notes_on_the_results": {"notes": ["By Löwdin's projections, Sb's p orbital along the axis of Vzz holds 1.37 electrons, and the two across it 1.29 each on average. These counts move charge from anions to cations, so they compare only between sites with like neighbours, and to about 0.03 electron. In our tests an imbalance of under 0.2 electron followed the gradient poorly.", "At Ba and Mn, a coarser mesh of k-points may change the gradient by up to a quarter, or by 0.04 × 10²¹ V/m² where it is small.", "The remaining notes are on the crystal's structure and ground state.", "Spin–orbit coupling takes the ground state's density of states at the Fermi level from 0.49 to 0.61 per eV per atom."]}, "run_times": {"this_property": ["r²SCAN+rVV10 single point with electric field gradients, 2 runs (18 atoms, spin-polarised): 84 s (175 k-points) and 1.8 min (300 k-points) on 16 vCPUs (Intel Xeon).", "r²SCAN+rVV10 single point (18 atoms, 128 k-points, spin-polarised): 73 s on 16 vCPUs (Intel Xeon).", "Together these used 71 vCPU-minutes."]}}